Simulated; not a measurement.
{"formula": "Ti2NbMo", "space_group": "C2/m", "property": "orbital make-up of the electronic states", "method": {"name": "r²SCAN, with Löwdin's projections of the states", "program": "our DFT code", "known_error": "In our tests on 61 crystals, our DFT code and VASP agreed within 0.05 eV on a centre and 1 point on a share nine times in ten, but another choice of orbitals often changes a share by 10 to 60% of itself, and typically moves a centre by 0.1 eV, or by 0.3 for an early metal's d and 0.7 for a metal's p."}, "notes": ["Our DFT code projects the states on free atoms' orbitals, made orthogonal by Löwdin's method, and our own script averages over energy, so counts and shares are approximate.", "A shell's centre is the mean energy of the middle 80% of its filled states, over all its element's atoms, and its marks are the means around their 10% and 90% points. Its count includes its share of the bonds, so a formally empty shell has one too.", "Energies are from the Fermi level, and states are counted down to −17 eV. A shell may have gaps between its marks, so its centre is a mean and needn't be a level. Weight in a distant band can pull a mark far out, and the centre too.", "Densities of states are of both spins, and are converged to about 5%, except beside narrow peaks and in dips. Those at the Fermi level are averaged over about 0.1 eV, so beside a steep edge they take in its tail.", "The rest of the states lies in shells that aren't named, such as most elements' outer s, or in no orbital, as between the atoms. Most metals' empty p shells aren't projected on, so their neighbours' counts and shares take in part of that weight.", "The remaining notes are on the crystal's structure and ground state.", "r²SCAN can give a metal moments that are too large, or that the real one lacks, and can choose the wrong order."], "values": {"filled_shells": {"Ti 3d": {"electrons_per_atom": 2.8, "centre_eV": -1.2, "lower_mark_eV": -2.9, "upper_mark_eV": -0.2}, "Nb 4d": {"electrons_per_atom": 4.4, "centre_eV": -1.84, "lower_mark_eV": -3.4, "upper_mark_eV": -0.5}, "Mo 4d": {"electrons_per_atom": 5.4, "centre_eV": -1.95, "lower_mark_eV": -3.4, "upper_mark_eV": -0.5}}, "states_at_the_fermi_level_per_eV_per_atom": 1.26, "mean_states_per_eV_per_atom_in_ranges_from_the_fermi_level": {"−1.5 to 0 eV": 1.39, "−0.3 to 0 eV": 1.47, "0 to 0.3 eV": 1.16, "0 to 1.5 eV": 0.81}, "shares_at_the_fermi_level_percent": {"Ti 3d": 51, "Mo 4d": 18, "Nb 4d": 16, "the rest": 15}, "states_at_the_fermi_level_per_eV_per_atom_of_its_element": {"Ti 3d": 1.28, "Nb 4d": 0.79, "Mo 4d": 0.93}}, "structure": {"cell": {"a": 6.429, "b": 6.426, "c": 7.192, "beta": 114.24}, "sites": [["Ti", "4e", 0.25, 0.25, 0], ["Ti", "4i", 0.1219, 0, 0.264], ["Nb", "4i", 0.3737, 0, 0.7303], ["Mo", "4h", 0, 0.2501, 0.5]], "relaxed_in": "r²SCAN", "starting_structure": "a calculated one from the Alexandria database"}, "ground_state": {"method": "r²SCAN", "program": "our DFT code", "energy_above_hull_meV_per_atom": 47, "magnetic_order": "antiferromagnetic"}, "notes_on_the_results": {"notes": ["Within 1.5 eV of the Fermi level the density of states, per eV and atom and averaged over about 0.1 eV, is highest (1.57) at −1.45 eV. Within 1.5 eV of the Fermi level it is lowest (0.50) at +1.05 eV."]}, "run_times": {"this_property": ["Our DFT code, r²SCAN single point with density of states (8 atoms, 384 k-points, 2,250-point k-mesh for the density of states, spin-polarised): 3.8 min on 16 vCPUs (Intel Xeon)."]}}